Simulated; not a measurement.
{"formula": "Rb2CaThTe4", "space_group": "P2/m", "property": "refractive index and optical absorption", "method": {"name": "r²SCAN+rVV10 by independent particles, moved to HSE06's gap, without excitons, local fields, phonons or spin–orbit coupling", "program": "dft", "known_error": "In our tests on 54 crystals with direct gaps over 1.2 eV, it missed the refractive index measured below the gap by 3% on average, while Abbe numbers were about a quarter too high, and absorption near the edge was often only half the measured."}, "notes": ["If p, d or f levels of Te form a band edge, spin–orbit coupling mixes them, which can brighten a weak or forbidden transition, though not one that parity forbids, and can shrink the spread between polarisations.", "The onsets share the error of HSE06's gap. In our tests on 150 semiconductors to which it gave 1 to 4 eV, HSE06 missed the measured gap by 0.3 eV on average, and was up to about 1 eV too narrow in ionic ones.", "The remaining notes are on the crystal's structure and ground state.", "The gap in r²SCAN+rVV10 is typically 20 to 30% too narrow, by our tests.", "With spin–orbit coupling a gap in r²SCAN+rVV10 is usually too narrow, so it needn't be nearer the real one than the gap without."], "caution": "Some of these results are doubtful; see the notes after them.", "structure": {"cell": {"a": 7.947, "b": 4.639, "c": 8.827, "beta": 107.58}, "sites": [["Rb", "1a", 0, 0, 0], ["Rb", "1e", 0.5, 0.5, 0], ["Ca", "1f", 0, 0.5, 0.5], ["Th", "1g", 0.5, 0, 0.5], ["Te", "2m", 0.2425, 0, 0.7045], ["Te", "2n", 0.2695, 0.5, 0.2932]], "relaxed_in": "r²SCAN+rVV10", "starting_structure": "a calculated one from the Alexandria database"}, "values": {"refractive_index_at_long_wavelengths": 2.4, "electronic_permittivity": 5.78, "refractive_index_at_589_nm": 2.68, "refractive_index_at_589_nm_by_polarisation": {"at 31° from c": 2.52, "at 13° from a": 2.74, "along b": 2.76}, "birefringence_at_long_wavelengths": 0.138, "birefringence_at_589_nm": 0.238, "abbe_number": null, "onset_of_direct_absorption_at_1_per_μm_eV": 2.64, "onset_above_band_gap_eV": 0.68, "onset_of_direct_absorption_at_10_per_μm_eV": 2.88, "direct_absorption_at_589_nm_per_μm": 0.049, "efficiency_of_an_ideal_solar_cell_0.5_μm_thick_by_direct_absorption_percent": 9.5}, "ground_state": {"method": "r²SCAN+rVV10", "program": "dft", "energy_above_hull_meV_per_atom": 0, "magnetic_order": "none"}, "notes_on_the_results": {"notes": ["Every transition is moved up by 0.28 eV, which makes the least direct gap 1.97 eV, as in HSE06. That is also its band gap.", "The transition across r²SCAN+rVV10's least direct gap, at Γ, is forbidden or nearly so: its Kane energy 2|p|²/m is under 0.01 eV. The first transition at that point whose mean Kane energy is 1 eV or more lies 0.80 eV higher.", "Direct absorption that is under 1 per μm, but can still matter in a thick piece, begins at the least direct gap of 1.97 eV.", "Some polarisation reaches 1 per μm at 2.52 eV, and at 2.90 eV all of them do, a spread of 0.38 eV. The first polarisation lies along b and the last at 22° from c, 90° apart. In between, the strongest absorption falls back to 1.4 per μm, at 2.65 eV.", "Up to 9 eV, the mean ε₂, smoothed by 0.1 eV, has peaks of 7.9 at 3.6 eV and 8.2 at 5.9 eV.", "Light of 589 nm lies above the direct gap, so the index there is the real part of a complex one, which we haven't tested and which can change fast with the wavelength. The mean index rises by 0.3227 from 656 to 486 nm, for an Abbe number of 5.2, which doesn't count, since the crystal absorbs at or near those wavelengths.", "Sunlight (AM1.5G) offers 15.4 mA/cm² above the band gap of 1.97 eV, of which a film 500 nm thick on a mirror, with no reflection at its front, absorbs 6.3. With only the radiative loss of a perfect absorber with that gap, a film's efficiency would be 9.5%.", "Spin–orbit coupling, which is left out, narrows the least direct gap by 0.25 eV, and may move the onsets by as much. The absorption at 589 nm could then be much stronger."]}, "run_times": {"this_property": ["HSE06 single point with band energies (8 atoms, 45 k-points, bands at 6 k-points): 13 s on 16 vCPUs (AMD EPYC).", "r²SCAN+rVV10 single point with independent-particle optics (8 atoms, 54 k-points, 122 bands, k·p interpolation between the k-points): 85 s on 4 vCPUs (Intel Xeon).", "r²SCAN+rVV10 single point with independent-particle optics (8 atoms, 54 k-points, 1 k-point for the optics, 35 empty bands): 39 s on 4 vCPUs (Intel Xeon).", "Together these used 12 vCPU-minutes."]}}